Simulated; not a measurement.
{"formula": "Sr2Ir2In", "space_group": "Immm", "property": "Mössbauer parameters", "of": {"nucleus": "193Ir"}, "method": {"name": "r²SCAN", "program": "dft", "known_error": "These runs use's own PAW data, which differ from the ground state's."}, "notes": ["Spin–orbit coupling is left out, which can move the gradients at and beside Ir and In. In our tests it moved some heavy elements' by next to nothing, and Bi's in Bi₂Se₃ by over half."], "caution": "The crystal's structure or ground state is in some doubt; see the notes after the results.", "structure": {"cell": {"a": 4.363, "b": 5.924, "c": 9.476}, "sites": [["Sr", "4i", 0, 0, 0.2968], ["Ir", "4g", 0, 0.2876, 0], ["In", "2b", 0, 0.5, 0.5]], "relaxed_in": "r²SCAN", "starting_structure": "a calculated one from the Alexandria database"}, "values": {"sites": {"Ir": {"isomer_shift_mm_per_s": 1.36, "quadrupole_splitting_mm_per_s": -2.37, "Vzz_1e21_V_per_m2": -14.3, "asymmetry": 0.67, "Vzz_axis": "along b (towards a neighbouring Ir)"}}}, "ground_state": {"method": "r²SCAN", "program": "dft", "energy_above_hull_meV_per_atom": 20, "magnetic_order": "none"}, "notes_on_the_results": {"notes": ["The parameters are for atoms at rest. Velocities are for the γ ray of 73 keV. The splitting has the sign of eQVzz, for the ground level's tabulated quadrupole moment Q of +751 mb (Stone, IAEA, INDC(NDS)-0833, 2021).", "By Löwdin's projections in the DFT code, Ir's d orbitals hold 8.17 electrons, and dxy + dx²−y² − (dxz + dyz)/2 − dz² is +0.27, with z along the axis of Vzz. These counts move charge from anions to cations, so they compare only between sites with like neighbours, and to about 0.03 electron. A positive imbalance makes Vzz more positive, but uneven p orbitals, which aren't counted, often outweigh it.", "The isomer shift is against Ir metal, from the density at the nucleus by a straight line that is fitted to the measured shifts of 7 sites. So few sites make the known error itself unsure, and five of them are complex ions, which we calculated in salts of our own choice.", "The remaining notes are on the crystal's structure and ground state.", "Another structure of this formula, one from OQMD in space group C2/c, lies 10 meV per atom below the crystal.", "Spin–orbit coupling takes the ground state's density of states at the Fermi level from 0.37 to 0.49 per eV per atom."]}, "run_times": {"this_property": ["r²SCAN single point with electric field gradients (5 atoms, 3,645 k-points): 80 s on 4 vCPUs (Intel Xeon).", "r²SCAN single point with electric field gradients on a coarser k-mesh as a check (5 atoms, 1,944 k-points): 32 s on 4 vCPUs (Intel Xeon).", "r²SCAN single point (5 atoms, 800 k-points): 30 s on 4 vCPUs (Intel Xeon).", "Together these used 9.5 vCPU-minutes."]}}